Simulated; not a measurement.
{"series": "Capture at the (-3/-4) level of Pt on a cation's site, in several hosts", "what_changes": "the host", "about": "These values are gathered from the members' own records, and the series may have further members that aren't given here. A pair of members is compared in the methods that have both. The methods disagree on it if two put it in opposite orders, each by more than any stated margin, and it's otherwise too close to tell if one is within that margin. Signs are counted likewise. A percentage is null where the mean size is within the margin. Agreement between methods doesn't show that they're right.", "quantities": [{"quantity": "the level above the valence band, in eV", "methods_and_checks": ["DFT, in supercells of 120 to 224 sites, with the screened hybrid HSE06, r²SCAN with 1/ε∞ of exact exchange (DD-r²SCAN), the middle-range hybrid HISS and plain r²SCAN. Each has its own band edges and its own curves, along the line between the two charges' minima. A small v is a vacancy. HSE06's levels passed their lab check, missing 55 measured ones, mostly in Si, Ge and GaN, by 0.13 eV on average (10% of the gap), while HISS's and r²SCAN's failed it. HSE06's differences within a host missed by 0.14 eV, nearly their own mean size, its only three in oxides were about 0.4 eV too shallow, and no gate oxide or silicon nitride was checked."], "members": [{"member": "Pt_Hf in Hf₀.₅Zr₀.₅O₂ in hafnia's polar orthorhombic form, with Hf and Zr in alternate (001) planes", "note": "-3 is never the stable charge. Its own record has further notes. In Pt_Hf(-3), Pt has left its site. In Pt_Hf(-4), Pt has left its site.", "HSE06": 3.74, "DD-r²SCAN": 4.14, "HISS": 4.55, "r²SCAN": 2.89}, {"member": "Pt_Si in β-Si₃N₄", "note": "Its own record has further notes.", "HSE06": 4.34, "DD-r²SCAN": 4.95, "HISS": 5.04, "r²SCAN": 3.64}, {"member": "Pt_Si in α-quartz SiO₂", "note": "-3 is never the stable charge. Its own record has further notes.", "HSE06": 7.16, "DD-r²SCAN": 8.96, "HISS": 7.97, "r²SCAN": 6.33}], "agreement": {"margin": 0.03, "all methods": {"on_each_member's_sign": {"agree": 3, "disagree": 0}, "on_each_pair's_order": {"agree": 3, "disagree": 0}}, "DD-r²SCAN against HSE06": {"on_each_member's_sign": {"agree": 3, "disagree": 0}, "on_each_pair's_order": {"agree": 3, "disagree": 0}, "mean_difference": 0.937, "mean_absolute_difference_as_percent_of_the_mean_size": 18.4, "mean_absolute_difference_in_changes_between_members_as_percent_of_their_mean_size": 40.9}, "HISS against HSE06": {"on_each_member's_sign": {"agree": 3, "disagree": 0}, "on_each_pair's_order": {"agree": 3, "disagree": 0}, "mean_difference": 0.773, "mean_absolute_difference_as_percent_of_the_mean_size": 15.2, "mean_absolute_difference_in_changes_between_members_as_percent_of_their_mean_size": 3.2}, "r²SCAN against HSE06": {"on_each_member's_sign": {"agree": 3, "disagree": 0}, "on_each_pair's_order": {"agree": 3, "disagree": 0}, "mean_difference": -0.793, "mean_absolute_difference_as_percent_of_the_mean_size": 15.6, "mean_absolute_difference_in_changes_between_members_as_percent_of_their_mean_size": 4.4}}}, {"quantity": "the mean of the two charges' relaxation energies, in eV", "methods_and_checks": ["DFT, in supercells of 120 to 224 sites, with the screened hybrid HSE06, r²SCAN with 1/ε∞ of exact exchange (DD-r²SCAN), the middle-range hybrid HISS and plain r²SCAN. Each has its own band edges and its own curves, along the line between the two charges' minima. A small v is a vacancy. These missed their lab check: 20 in HSE06, mostly in GaN, were too large by 0.17 eV on average (53% of their mean), as an offset and not a factor, though changes within a host were good to 28%."], "members": [{"member": "Pt_Hf in Hf₀.₅Zr₀.₅O₂ in hafnia's polar orthorhombic form, with Hf and Zr in alternate (001) planes", "note": "-3 is never the stable charge. Its own record has further notes. In Pt_Hf(-3), Pt has left its site. In Pt_Hf(-4), Pt has left its site.", "HSE06": 1.51, "DD-r²SCAN": 1.58, "HISS": 1.65, "r²SCAN": 1.38}, {"member": "Pt_Si in β-Si₃N₄", "note": "Its own record has further notes.", "HSE06": 1.13, "DD-r²SCAN": 1.2, "HISS": 1.24, "r²SCAN": 1.06}, {"member": "Pt_Si in α-quartz SiO₂", "note": "-3 is never the stable charge. Its own record has further notes.", "HSE06": 1.37, "DD-r²SCAN": 1.49, "HISS": 1.47, "r²SCAN": 1.27}], "agreement": {"margin": 0.03, "all methods": {"on_each_member's_sign": {"agree": 3, "disagree": 0}, "on_each_pair's_order": {"agree": 3, "disagree": 0}}, "DD-r²SCAN against HSE06": {"on_each_member's_sign": {"agree": 3, "disagree": 0}, "on_each_pair's_order": {"agree": 3, "disagree": 0}, "mean_difference": 0.0867, "mean_absolute_difference_as_percent_of_the_mean_size": 6.5, "mean_absolute_difference_in_changes_between_members_as_percent_of_their_mean_size": 13.2}, "HISS against HSE06": {"on_each_member's_sign": {"agree": 3, "disagree": 0}, "on_each_pair's_order": {"agree": 3, "disagree": 0}, "mean_difference": 0.117, "mean_absolute_difference_as_percent_of_the_mean_size": 8.7, "mean_absolute_difference_in_changes_between_members_as_percent_of_their_mean_size": 10.5}, "r²SCAN against HSE06": {"on_each_member's_sign": {"agree": 3, "disagree": 0}, "on_each_pair's_order": {"agree": 3, "disagree": 0}, "mean_absolute_difference_as_percent_of_the_mean_size": 7.5, "mean_absolute_difference_in_changes_between_members_as_percent_of_their_mean_size": 15.8}}}, {"quantity": "the classical barrier to capturing an electron, in eV, where the level is in the gap and the curves give one under 2.5", "methods_and_checks": ["DFT, in supercells of 120 to 224 sites, with the screened hybrid HSE06, r²SCAN with 1/ε∞ of exact exchange (DD-r²SCAN), the middle-range hybrid HISS and plain r²SCAN. Each has its own band edges and its own curves, along the line between the two charges' minima. A small v is a vacancy. These missed their lab check: half of 16 in HSE06 were 0.12 to 2.3 eV where the measured activation energy is under 0.09, so a high one doesn't show that the real capture is slow."], "members": [{"member": "Pt_Hf in Hf₀.₅Zr₀.₅O₂ in hafnia's polar orthorhombic form, with Hf and Zr in alternate (001) planes", "note": "-3 is never the stable charge. Its own record has further notes. In Pt_Hf(-3), Pt has left its site. In Pt_Hf(-4), Pt has left its site.", "HISS": 0.09, "r²SCAN": 0.02}, {"member": "Pt_Si in β-Si₃N₄", "note": "Its own record has further notes.", "HSE06": 0.03, "HISS": 0.06, "r²SCAN": 0.02}, {"member": "Pt_Si in α-quartz SiO₂", "note": "-3 is never the stable charge. Its own record has further notes.", "DD-r²SCAN": 0.01, "HISS": 0.04}]}]}